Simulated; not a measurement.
{"material": "amorphous Be₀.₉Hf₀.₁O₁.₁ on Si", "family": "amorphous insulators on silicon, germanium and other cubic channels", "design": {"channel": "Si", "host": "Be", "guest": "Hf", "share": 0.1, "nitrogen": 0}, "what": "one cell of amorphous Be₀.₉Hf₀.₁O₁.₁", "formula": "Be60Hf7O74", "method": "Quenched from the melt with the learned potential PET-MAD, which also gave the vibrations, and relaxed with its cell in r²SCAN (our DFT code). The gap with vibrations is from one snapshot, so its difference from the gap at rest is noisy. A gap is at Γ. It passes over one filled level for every 20 anions, and up to as many empty ones that are spread over fewer than ten atoms. The optical permittivity is from r²SCAN in VASP.", "check_against_measurements": {"summary": "This method failed its check, against internal photoemission from one group on 12 channels and photoemission from seven groups on silicon. Between channels, a change in the insulator's conduction edge over the channel's valence edge was 0.68 eV off (root mean square), where 0.5 was allowed and predicting no change gives 0.70. A change of insulator was 0.69 eV off for electrons, against 0.64, and 0.87 for holes, against 0.92. Without silica, both were about twice as far off as predicting no change. Against internal photoemission, the conduction edges of insulators other than silica lay 0.5 eV too low on silicon, on average, and 0.5 eV too high on germanium. Barriers for holes were 0.7 eV too high on average, and Al₂O₃'s and HfO₂'s on silicon 0.9 to 2.3 eV too high. Nine of the alloy channels weren't compared, SiGe among them. The channel's gap, which the barrier for electrons subtracts, is unchecked, as are the density, the permittivity and the bonds.", "properties": {}}, "caveats": ["By our own rule, a cell is partly crystallised if its cations' strongest Bragg peak is over half a perfect crystal's. Glassy ones have 0.15 to 0.4 of it, and some lie between.", "The hybrid's gaps of these glasses can miss those of real films by about 2 eV either way. Silica's is 9.9 eV against a measured 8.9 (Afanas'ev and Stesmans, 2000)."], "quench_ps": 14.4, "partly_crystallised": false, "density_g_cm3": 3.725, "optical_permittivity_zz": 2.926, "gap_ev": {"r2scan": 5.454, "hse06": 6.68, "dielectric_dependent_pbe0": 7.877, "dielectric_dependent_pbe0_with_vibrations": 7.582}, "cations": {"Be": {"anions_around": 3.533, "median_bond_angstrom": 1.604}, "Hf": {"anions_around": 6.286, "median_bond_angstrom": 2.09}}, "largest_force_left_ev_angstrom": 0.033, "structure_from_learned_potential": {"lattice_angstrom": [[10.976, 0.0, 0.0], [0.0, 10.976, 0.0], [0.0, 0.0, 10.976]], "sites_fractional": [["O", 0.4268, 0.5522, 0.2403], ["O", 0.4655, 0.3311, 0.857], ["Hf", 0.1681, 0.3268, 0.4311], ["Be", 0.9496, 0.7795, 0.0337], ["O", 0.3124, 0.1576, 0.7635], ["Be", 0.7081, 0.6836, 0.2878], ["O", 0.6367, 0.3345, 0.6947], ["O", 0.9468, 0.0885, 0.1215], ["O", 0.484, 0.9222, 0.655], ["O", 0.0476, 0.3178, 0.0941], ["Be", 0.9279, 0.4985, 0.4907], ["O", 0.3067, 0.7922, 0.6768], ["O", 0.8689, 0.3181, 0.6862], ["Be", 0.5159, 0.0181, 0.9036], ["Be", 0.8284, 0.3103, 0.5454], ["Be", 0.2832, 0.4438, 0.9736], ["Hf", 0.9561, 0.1826, 0.7849], ["O", 0.3664, 0.3617, 0.0731], ["Be", 0.3295, 0.1874, 0.6188], ["O", 0.638, 0.0951, 0.5799], ["Be", 0.0434, 0.7326, 0.4955], ["Be", 0.4903, 0.3361, 0.9972], ["O", 0.3146, 0.9789, 0.0973], ["Be", 0.6716, 0.4768, 0.4441], ["O", 0.5517, 0.1086, 0.786], ["Be", 0.5564, 0.8556, 0.2662], ["Be", 0.1285, 0.2228, 0.0268], ["O", 0.9972, 0.0182, 0.4599], ["Be", 0.8505, 0.7205, 0.8411], ["O", 0.3428, 0.7576, 0.02], ["O", 0.0699, 0.803, 0.3784], ["Be", 0.5375, 0.6518, 0.7069], ["O", 0.8547, 0.2491, 0.9346], ["O", 0.1855, 0.1686, 0.1394], ["Be", 0.8942, 0.5251, 0.8659], ["O", 0.7259, 0.0806, 0.0788], ["Be", 0.7993, 0.9012, 0.3874], ["O", 0.2409, 0.1799, 0.5087], ["O", 0.796, 0.6011, 0.1985], ["Be", 0.3036, 0.2566, 0.1765], ["O", 0.6245, 0.3093, 0.033], ["Be", 0.0698, 0.8652, 0.8412], ["Be", 0.7558, 0.377, 0.7509], ["O", 0.4613, 0.52, 0.7035], ["Be", 0.7453, 0.3682, 0.98], ["O", 0.4911, 0.1192, 0.0045], ["O", 0.048, 0.7187, 0.1284], ["O", 0.3874, 0.1541, 0.2259], ["O", 0.5271, 0.978, 0.2134], ["Be", 0.4119, 0.8475, 0.7603], ["Be", 0.3443, 0.8956, 0.999], ["O", 0.0389, 0.2275, 0.3339], ["Be", 0.0487, 0.1952, 0.195], ["Be", 0.4377, 0.6665, 0.9364], ["Be", 0.1088, 0.9425, 0.4021], ["O", 0.8042, 0.8871, 0.5273], ["Be", 0.8198, 0.0573, 0.1919], ["O", 0.8087, 0.8394, 0.0621], ["Be", 0.6007, 0.0067, 0.6855], ["Be", 0.6274, 0.8218, 0.8374], ["Be", 0.4351, 0.0515, 0.1249], ["O", 0.8351, 0.1976, 0.4663], ["Be", 0.8757, 0.4854, 0.1816], ["O", 0.9987, 0.4277, 0.8856], ["O", 0.7598, 0.4602, 0.8634], ["Hf", 0.0793, 0.4462, 0.7205], ["O", 0.423, 0.6443, 0.489], ["O", 0.8999, 0.0458, 0.6833], ["O", 0.543, 0.6086, 0.0211], ["O", 0.2356, 0.5579, 0.6774], ["Be", 0.5284, 0.1253, 0.4905], ["Be", 0.1989, 0.2466, 0.807], ["Be", 0.4457, 0.1931, 0.8329], ["Be", 0.107, 0.4312, 0.172], ["O", 0.3185, 0.4155, 0.509], ["O", 0.0462, 0.4245, 0.5295], ["Be", 0.4463, 0.3508, 0.5034], ["Be", 0.2535, 0.0545, 0.1986], ["O", 0.1516, 0.9554, 0.7631], ["Hf", 0.1827, 0.6791, 0.0061], ["O", 0.786, 0.0256, 0.3199], ["Hf", 0.7173, 0.6735, 0.0373], ["Be", 0.2081, 0.6956, 0.7047], ["Be", 0.7135, 0.8267, 0.6168], ["Be", 0.8997, 0.9889, 0.5559], ["O", 0.6026, 0.7361, 0.1924], ["O", 0.1982, 0.0155, 0.3189], ["O", 0.0948, 0.7572, 0.6208], ["O", 0.6257, 0.7116, 0.6103], ["Be", 0.7091, 0.9403, 0.0326], ["Be", 0.1836, 0.8814, 0.6422], ["Be", 0.2709, 0.0545, 0.4355], ["Be", 0.722, 0.1287, 0.4089], ["O", 0.9569, 0.6294, 0.463], ["O", 0.1306, 0.7158, 0.8328], ["O", 0.2003, 0.5129, 0.0857], ["Be", 0.2666, 0.0236, 0.807], ["Be", 0.9555, 0.1436, 0.4143], ["Hf", 0.9607, 0.6864, 0.2865], ["O", 0.101, 0.2643, 0.6992], ["Be", 0.944, 0.3557, 0.001], ["O", 0.8878, 0.0291, 0.9054], ["Be", 0.8456, 0.9498, 0.7773], ["O", 0.4948, 0.7397, 0.8144], ["O", 0.1122, 0.172, 0.9021], ["Be", 0.3283, 0.4631, 0.1836], ["Be", 0.0076, 0.7139, 0.7257], ["O", 0.4193, 0.0326, 0.4383], ["O", 0.9006, 0.6525, 0.9577], ["O", 0.0015, 0.5002, 0.2453], ["O", 0.8084, 0.7839, 0.3156], ["O", 0.0508, 0.879, 0.9818], ["Be", 0.3266, 0.5021, 0.7835], ["O", 0.6035, 0.9118, 0.9483], ["Be", 0.5284, 0.4009, 0.7529], ["O", 0.2262, 0.9339, 0.5177], ["O", 0.5409, 0.4248, 0.44], ["Be", 0.574, 0.6964, 0.4763], ["Be", 0.3566, 0.5412, 0.5739], ["O", 0.3321, 0.5681, 0.9092], ["O", 0.8006, 0.4374, 0.4853], ["O", 0.8377, 0.4153, 0.0754], ["Be", 0.6152, 0.1721, 0.0488], ["Be", 0.505, 0.6324, 0.1561], ["Hf", 0.4003, 0.8578, 0.5127], ["O", 0.715, 0.713, 0.8576], ["O", 0.234, 0.3744, 0.2604], ["O", 0.9441, 0.5872, 0.733], ["O", 0.6389, 0.6051, 0.386], ["O", 0.5919, 0.1642, 0.3695], ["O", 0.7025, 0.9082, 0.7372], ["O", 0.4589, 0.232, 0.5827], ["O", 0.3754, 0.9475, 0.8671], ["Be", 0.5896, 0.2018, 0.6647], ["O", 0.547, 0.8233, 0.4047], ["Be", 0.4877, 0.546, 0.3755], ["Be", 0.4906, 0.0855, 0.3066], ["Be", 0.9837, 0.9971, 0.0091], ["O", 0.9294, 0.8236, 0.7826], ["Be", 0.8422, 0.1273, 0.0028], ["O", 0.2341, 0.3875, 0.8392]]}, "structure_after_r2scan": {"lattice_angstrom": [[10.751, -0.159, 0.038], [-0.159, 11.022, 0.012], [0.038, 0.012, 11.189]], "sites_fractional": [["O", 0.4246, 0.5518, 0.2412], ["O", 0.467, 0.3274, 0.8594], ["Hf", 0.1626, 0.3208, 0.4259], ["Be", 0.9503, 0.7828, 0.0348], ["O", 0.3111, 0.1576, 0.7556], ["Be", 0.7093, 0.6858, 0.29], ["O", 0.6379, 0.3399, 0.6963], ["O", 0.9554, 0.0844, 0.1127], ["O", 0.4801, 0.9316, 0.6613], ["O", 0.0538, 0.3142, 0.0904], ["Be", 0.9267, 0.4935, 0.4877], ["O", 0.3049, 0.7932, 0.6762], ["O", 0.8744, 0.3197, 0.6904], ["Be", 0.5132, 0.0237, 0.9101], ["Be", 0.834, 0.3081, 0.5485], ["Be", 0.2847, 0.4429, 0.9714], ["Hf", 0.9573, 0.1781, 0.7846], ["O", 0.3661, 0.3591, 0.0709], ["Be", 0.3255, 0.1869, 0.6134], ["O", 0.6388, 0.1021, 0.5899], ["Be", 0.0449, 0.7275, 0.4926], ["Be", 0.4892, 0.3238, 0.9972], ["O", 0.3174, 0.9722, 0.1075], ["Be", 0.6699, 0.4766, 0.4437], ["O", 0.5526, 0.1127, 0.7935], ["Be", 0.5569, 0.8561, 0.2715], ["Be", 0.1358, 0.2195, 0.0247], ["O", 0.9966, 0.0093, 0.4599], ["Be", 0.845, 0.7218, 0.845], ["O", 0.3308, 0.7601, 0.0144], ["O", 0.0782, 0.7982, 0.378], ["Be", 0.5322, 0.6557, 0.713], ["O", 0.863, 0.2477, 0.9334], ["O", 0.1916, 0.1649, 0.1363], ["Be", 0.8955, 0.5272, 0.8681], ["O", 0.7312, 0.0813, 0.0802], ["Be", 0.8113, 0.9052, 0.3866], ["O", 0.238, 0.1781, 0.5038], ["O", 0.7946, 0.6015, 0.1977], ["Be", 0.3093, 0.2542, 0.1765], ["O", 0.6262, 0.3079, 0.0356], ["Be", 0.0691, 0.8594, 0.837], ["Be", 0.7597, 0.3793, 0.7528], ["O", 0.4657, 0.5221, 0.7157], ["Be", 0.7462, 0.37, 0.9818], ["O", 0.4941, 0.116, 0.0156], ["O", 0.0462, 0.7202, 0.1261], ["O", 0.3932, 0.1542, 0.2299], ["O", 0.5334, 0.9795, 0.2214], ["Be", 0.4063, 0.8532, 0.7635], ["Be", 0.3336, 0.8986, 0.0009], ["O", 0.0365, 0.2172, 0.3249], ["Be", 0.0528, 0.1903, 0.1888], ["Be", 0.4304, 0.673, 0.9369], ["Be", 0.112, 0.9382, 0.4047], ["O", 0.7938, 0.8937, 0.5241], ["Be", 0.8288, 0.0553, 0.1855], ["O", 0.8091, 0.8431, 0.0627], ["Be", 0.5999, 0.0139, 0.6933], ["Be", 0.6232, 0.8251, 0.841], ["Be", 0.4406, 0.0472, 0.1326], ["O", 0.8438, 0.1947, 0.472], ["Be", 0.8755, 0.4869, 0.1788], ["O", 0.0062, 0.4381, 0.8898], ["O", 0.7605, 0.4575, 0.8663], ["Hf", 0.074, 0.4426, 0.7187], ["O", 0.4163, 0.6376, 0.4858], ["O", 0.9007, 0.0431, 0.6835], ["O", 0.534, 0.6191, 0.0251], ["O", 0.2333, 0.5578, 0.674], ["Be", 0.5364, 0.1281, 0.4944], ["Be", 0.2021, 0.2484, 0.8041], ["Be", 0.443, 0.1966, 0.8176], ["Be", 0.1085, 0.4278, 0.1713], ["O", 0.3116, 0.4119, 0.5104], ["O", 0.0422, 0.4168, 0.5263], ["Be", 0.4429, 0.3523, 0.505], ["Be", 0.2555, 0.0526, 0.2016], ["O", 0.1477, 0.9535, 0.7578], ["Hf", 0.1731, 0.6709, 0.9988], ["O", 0.8056, 0.0347, 0.3169], ["Hf", 0.714, 0.6776, 0.0422], ["Be", 0.2045, 0.6946, 0.7029], ["Be", 0.7036, 0.834, 0.6164], ["Be", 0.8971, 0.9898, 0.5576], ["O", 0.6024, 0.7386, 0.1978], ["O", 0.2, 0.0152, 0.3212], ["O", 0.0897, 0.7548, 0.6176], ["O", 0.6129, 0.7186, 0.6109], ["Be", 0.7099, 0.9431, 0.0312], ["Be", 0.1803, 0.88, 0.6401], ["Be", 0.2735, 0.0544, 0.4353], ["Be", 0.7351, 0.1351, 0.3992], ["O", 0.9572, 0.6236, 0.4584], ["O", 0.1273, 0.7144, 0.827], ["O", 0.2038, 0.5114, 0.0871], ["Be", 0.2606, 0.0263, 0.806], ["Be", 0.9515, 0.1294, 0.4037], ["Hf", 0.9653, 0.6846, 0.2854], ["O", 0.1029, 0.2624, 0.7], ["Be", 0.9505, 0.3568, 0.9997], ["O", 0.8873, 0.0266, 0.9032], ["Be", 0.8445, 0.9466, 0.7759], ["O", 0.4881, 0.7461, 0.8167], ["O", 0.1191, 0.1684, 0.9011], ["Be", 0.3268, 0.4625, 0.1801], ["Be", 0.0005, 0.7102, 0.7212], ["O", 0.4242, 0.0355, 0.4422], ["O", 0.9, 0.6557, 0.9569], ["O", 0.0029, 0.4982, 0.243], ["O", 0.8155, 0.7879, 0.3149], ["O", 0.0527, 0.8775, 0.9753], ["Be", 0.3276, 0.5049, 0.7821], ["O", 0.6019, 0.916, 0.949], ["Be", 0.5327, 0.4059, 0.7611], ["O", 0.2266, 0.9331, 0.518], ["O", 0.5365, 0.4233, 0.4338], ["Be", 0.5677, 0.6951, 0.4776], ["Be", 0.3395, 0.5418, 0.564], ["O", 0.3268, 0.5698, 0.9065], ["O", 0.7965, 0.4313, 0.488], ["O", 0.8432, 0.4151, 0.0737], ["Be", 0.6195, 0.1717, 0.0549], ["Be", 0.4997, 0.6375, 0.1593], ["Hf", 0.4033, 0.8626, 0.5189], ["O", 0.7077, 0.7151, 0.8647], ["O", 0.2348, 0.3707, 0.2598], ["O", 0.9389, 0.5818, 0.7318], ["O", 0.6405, 0.6078, 0.3906], ["O", 0.6021, 0.1645, 0.3738], ["O", 0.6995, 0.9095, 0.7389], ["O", 0.4588, 0.2351, 0.5825], ["O", 0.367, 0.953, 0.8713], ["Be", 0.5908, 0.2093, 0.6645], ["O", 0.5434, 0.8223, 0.4063], ["Be", 0.4832, 0.5443, 0.3744], ["Be", 0.4962, 0.0877, 0.311], ["Be", 0.9891, 0.996, 0.0007], ["O", 0.9252, 0.8204, 0.78], ["Be", 0.8481, 0.1264, 0.0], ["O", 0.2367, 0.3871, 0.8355]]}, "run_times": ["r²SCAN and HSE06 on the channel's crystal in our DFT code (8 atoms): 26 s on 16 vCPUs (Intel Xeon).", "melt, quench and vibrations of the glass with PET-MAD, 6 runs (141 atoms): 4,063 to 6,472 s each on 4 vCPUs (AMD EPYC).", "r²SCAN relaxation of the glass in our DFT code, 6 runs (141 atoms): 141 to 442 s each on 16 vCPUs (AMD EPYC, Intel Xeon).", "levels of the glass in our DFT code, once with HSE06 and twice with dielectric-dependent PBE0, 6 runs (141 atoms): 190 to 374 s each on 16 vCPUs (AMD EPYC).", "melt and quench of the insulator on the channel with PET-MAD, 10 runs (259 atoms): 1,436 to 1,662 s each on 16 vCPUs (AMD EPYC).", "r²SCAN relaxation of the stack in our DFT code, 10 runs (259 atoms): 116 to 471 s each on 16 vCPUs (AMD EPYC, Intel Xeon)."]}